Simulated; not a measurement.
{"formula": "CaY2Ag3", "space_group": "P4/mmm", "property": "plasma frequency and Fermi velocity", "method": {"name": "r²SCAN", "program": "The DFT code and BoltzTraP2 26.3.1", "known_error": "In our tests on 28 metals, its plasma frequencies missed the measured ones by 13% in the median and were mostly too high, most of all in the magnets Fe and FeSn, at 1.7 and 2.6 times the measured."}, "notes": ["BoltzTraP2 interpolated the bands from 355 irreducible k-points. The sums over the Fermi surface are at 300 K, without spin–orbit coupling. The plasma frequency is Drude's, unscreened. All electrons are taken to have one mean free path λ, which isn't calculated. Correlations that make electrons heavier are left out."], "values": {"plasma_frequency_eV": 4.77, "rms_fermi_velocity_1e5_m_per_s": 5.97, "resistivity_times_mean_free_path_1e-16_ohm_m2": 13.8, "lowest_plasma_frequency_eV": 4.21, "highest_plasma_frequency_eV": 5.04, "resistivity_times_mean_free_path_along_best_axis_1e-16_ohm_m2": 12.5, "resistivity_times_mean_free_path_along_worst_axis_1e-16_ohm_m2": 17.4}, "structure": {"cell": {"a": 3.631, "c": 11.033}, "sites": [["Ca", "1a", 0, 0, 0], ["Y", "2g", 0, 0, 0.3342], ["Ag", "1d", 0.5, 0.5, 0.5], ["Ag", "2h", 0.5, 0.5, 0.18]], "relaxed_in": "r²SCAN", "starting_structure": "a calculated one from the Alexandria database"}, "ground_state": {"method": "r²SCAN", "program": "dft", "energy_above_hull_meV_per_atom": 11, "magnetic_order": "none"}, "notes_on_the_results": {"notes": ["The plasma frequency is 5.04 eV in the ab plane and 4.21 along c, with a root mean square of 4.77. On their own k-mesh, these sums have 0.59 states per eV and atom at the Fermi level.", "The resistivity times λ is 12.5 × 10⁻¹⁶ Ω m² in the ab plane and 17.4 along c, with a harmonic mean of 13.8."]}, "run_times": {"this_property": ["r²SCAN single point with band energies, 2 runs (6 atoms, 324 k-points): 17 s (bands at 60 k-points) and 29 s (bands at 140 k-points) on 4 vCPUs (AMD EPYC).", "r²SCAN single point with band energies, 3 runs (6 atoms, 324 k-points): from 9 s (bands at 355 k-points) to 14 s (bands at 320 k-points) on 16 vCPUs, summing to 36 s.", "BoltzTraP2, band interpolation and Boltzmann transport, 3 runs (6 atoms, 6 bands): from 8 s (60 irreducible k-points) to 10 s (355 irreducible k-points) on 4 vCPUs (AMD EPYC), summing to 28 s.", "Together these used 15 vCPU-minutes."]}}